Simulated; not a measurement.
{"formula": "CsZn3F9", "space_group": "P6/mmm", "property": "Bader charges", "method": {"name": "r²SCAN, with Bader's analysis of the density", "program": "our DFT code", "known_error": "In our tests on over 100 crystals, our DFT code's and VASP's mean charges of an element differed by 0.01 e in the median, and by about 0.3 e at most, in perchlorates, where our DFT code's match a calculation with all the electrons."}, "notes": ["A Bader charge is not an oxidation state: in a salt it's usually smaller, and in an alloy it also counts how the atoms share the space.", "Our own script averages the atoms' charges, and gives any maximum of the density on a bond between two like atoms of a non-metal or metalloid to those atoms.", "Electrons between the atoms, as in an electride, count as an atom's unless the density has a maximum there."], "caution": "The crystal's structure or ground state is in some doubt; see the notes after the results.", "values": {"mean_charges_e": {"Cs": 0.94, "Zn": 1.71, "F": -0.68}, "mean_basin_volumes_Å3": {"Cs": 33.5, "Zn": 7.5, "F": 14.1}}, "structure": {"cell": {"a": 7.399, "c": 3.862}, "sites": [["Cs", "1a", 0, 0, 0], ["Zn", "3g", 0.5, 0, 0.5], ["F", "3f", 0.5, 0, 0], ["F", "6m", 0.2042, 0.4084, 0.5]], "relaxed_in": "r²SCAN", "starting_structure": "a calculated one from the Alexandria database"}, "ground_state": {"method": "r²SCAN", "program": "our DFT code", "energy_above_hull_meV_per_atom": 21, "magnetic_order": "none"}, "notes_on_the_results": {"notes": ["The remaining notes are on the crystal's structure and ground state.", "By the formula's charges, its anions' p bands have holes, which r²SCAN tends to spread too far. A real crystal would probably trap those, on single anions or between two, and so have a gap."]}, "run_times": {"this_property": ["Our DFT code, r²SCAN single point with Bader charges (13 atoms, 637 k-points): 38 s on 4 vCPUs (Intel Xeon)."]}}